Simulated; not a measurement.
{"formula": "Pb2NbO2(SeO3)2Cl", "space_group": "P2_1", "property": "point defect", "of": {"defect": "Nb on Pb's site", "site": ["Pb", "2a", 0.3122, 0.4523, 0.5213]}, "method": {"name": "r²SCAN supercell at one k-point, searched from several starting structures in PBEsol, relaxed in VASP, given its energies by single points in our DFT code, corrected for its size, and set against HSE06's band edges", "program": "VASP 6.6.1 for the supercells' structures, with our DFT code for their energies, our DFT code for the band edges and the permittivity, and pydefect 0.10.1 for the correction", "known_error": "This sort of defect wasn't checked systematically, but donors' levels deeper than 0.1 eV were 0.4 eV from measured ones on average, and anion vacancies' 0.6 eV; formation energies were 0.5 eV off for Schottky and Frenkel pairs, nearly all in halides, and a like calculation of neutral oxygen vacancies was 0.8 eV off. All those tests but the oxygen vacancies' had VASP's energies for the supercells, and not our DFT code's. The cells weren't relaxed again in our DFT code, which would usually change the energies only slightly. A capture's relaxation and emission peak are more sensitive to that."}, "notes": ["Where Nb has a partly filled d or f shell, its levels are less sure, since r²SCAN misplaces such a shell.", "Each charge's spin was chosen at a k-point that splits degenerate levels, and in PBEsol unless another came close there, so a higher one may be the true one. Only the nearest neighbours are listed, so longer bonds may be left out. In such a compound of Nb and Pb, HSE06's gap may be too wide as well as too narrow, and the levels' depths err with it. The edges' error also passes into the formation energies of charged states, and of those with a shallow or localised carrier.", "The remaining notes are on the crystal's structure and ground state.", "The gap in r²SCAN is typically 20 to 30% too narrow, by our tests."], "caution": "Some of these results are doubtful; see the notes after them.", "structure": {"cell": {"a": 8.656, "b": 5.429, "c": 10.803, "beta": 112.31}, "sites": [["Pb", "2a", 0.1837, 0, 0.202], ["Pb", "2a", 0.3122, 0.4523, 0.5213], ["Nb", "2a", 0.342, 0.4465, 0.9302], ["Se", "2a", 0.1142, 0.9479, 0.7932], ["Se", "2a", 0.483, 0.4443, 0.2715], ["Cl", "2a", 0.1421, 0.9306, 0.4523], ["O", "2a", 0.0918, 0.3998, 0.2654], ["O", "2a", 0.1262, 0.2184, 0.8807], ["O", "2a", 0.1759, 0.7344, 0.923], ["O", "2a", 0.3185, 0.3815, 0.1267], ["O", "2a", 0.3289, 0.505, 0.7648], ["O", "2a", 0.421, 0.6967, 0.3339], ["O", "2a", 0.4383, 0.2198, 0.3672], ["O", "2a", 0.4695, 0.1415, 0.9637]], "relaxed_in": "r²SCAN", "starting_structure": "a measured one from the Crystallography Open Database"}, "values": {"host_band_gap_eV": 3.59, "stable_charges": [3, 2, 1, 0], "further_charges_may_be_stable": true, "transition_levels": [{"charges": "+3/+2", "above_valence_band_eV": 2.39, "below_conduction_band_eV": 1.2}, {"charges": "+2/+1", "above_valence_band_eV": 2.75, "below_conduction_band_eV": 0.84}, {"charges": "+1/0", "above_valence_band_eV": null, "below_conduction_band_eV": null}], "formation_energy_with_fermi_level_at_valence_band_top_eV": {"+3": -2.77, "+2": -0.39, "+1": 2.36, "0": null}, "formation_energy_with_fermi_level_in_mid_gap_eV": 2.61, "growth_for_these_energies": {"favours_the_defect": "most", "chemical_potentials_from_elements_at_0_K_eV": {"Nb": -7.09, "Pb": -2.03}, "in_equilibrium_with": ["Cl₂ gas at 1000 K and 1 bar", "elemental Se", "solid Nb₂O₅ from the Materials Project", "solid Pb₂Nb₂O₃(SeO₃)₄ from the Materials Project"]}, "opposite_growth": {"chemical_potentials_from_elements_at_0_K_eV": {"Nb": -7.42, "Pb": -2.0}, "in_equilibrium_with": ["O₂ gas at 1000 K and 1 bar", "solid Pb₃(SeO₃)₂Cl₂ (structure by analogy)", "solid PbNb₂O₆ from the Materials Project", "solid PbSeO₃ from the Materials Project"], "adds_to_formation_energy_eV": 0.36}, "unpaired_electrons": {"+3": 0, "+2": 1, "+1": 2}, "capture_of_a_carrier": {"charge_before": 2, "captures": "hole", "zero_phonon_line_eV": 2.39, "relaxation_energy_eV": 0.95, "mean_phonon_energy_meV": 61, "huang_rhys_factor": null, "classical_barrier_to_nonradiative_capture_eV": 0.55, "emission_peak_if_radiative_eV": 1.44, "emission_width_at_300_K_eV": 0.62}}, "ground_state": {"method": "r²SCAN", "program": "our DFT code", "energy_above_hull_meV_per_atom": 0, "magnetic_order": "none"}, "notes_on_the_results": {"notes": ["Charges from +3 to +1 were calculated, in a supercell of 56 atoms whose images lie 10.2 Å apart. There, at one mean-value k-point, away from Γ, VASP relaxed 14 defect structures with PBEsol, and then, with r²SCAN, the best at each charge that the defect held. A relaxation stops, often at its first step in the second functional, once it is predicted to gain under 4 meV more in the first or 8 meV in the second, and that gain is counted. One that runs out of steps may have up to 50 meV left. The size correction (after Kumagai and Oba) uses a static permittivity of 13 to 29 by axis. Of two sites it is on the one that is lowest at a charge of +3, by 0.22 eV in PBEsol. Its other charges were started only there, and on another site its levels may differ.", "Aligned by the mean electrostatic potential, HSE06's valence-band top lies 0.47 eV below r²SCAN's, and its conduction-band bottom 0.40 eV above r²SCAN's, whose gap is 2.73 eV with the supercell's settings. These values leave out spin–orbit coupling, which hardly changes the ground state's gap. Unless it is said below, a deep level stays put while those edges move, so its depth changes by that edge's shift.", "The formation energies and levels are from single points in our DFT code with r²SCAN, at the same k-point, on the structures that VASP relaxed: the perfect cell's and the defect's at charges of +3, +2 and +1. The elements' energies are our DFT code's too, as the chemical potentials are. The structures, the spins, the orbitals that decide which states count, the band masses and the relaxation that follows a capture are VASP's. So are r²SCAN's own gap and band edges above, and the energy by which the perfect crystal traps a carrier, which therefore compares only roughly with the energies here.", "The level (+1/0) isn't given: a further electron may well be held like the one before it, but this method can't show how deeply. It isn't known whether the defect can turn negative.", "At a charge of +3, it has 4 O at 1.83 to 2.30 Å and 2 Cl at 2.43 Å, where Pb had 6 O at 2.50 to 2.86 Å and 2 Cl at 2.94 to 3.15 Å (of which 2 O are now 3.64 to 3.83 Å away), and lies 0.7 Å off the site, and 2 Cl atoms have moved 0.9 to 1.0 Å towards the defect's site. At a charge of +2, with one unpaired electron and 87% of the atoms' spin on one Nb, it has 4 O at 1.99 to 2.17 Å and 2 Cl at 2.52 Å, where Pb had 6 O at 2.50 to 2.86 Å and 2 Cl at 2.94 to 3.15 Å (of which 2 O are now 3.50 to 3.74 Å away), and lies 0.6 Å off the site, and 2 Cl atoms have moved 0.8 Å towards the defect's site. At a charge of +1, with two unpaired electrons and 84% of the atoms' spin on one Nb, it has 4 O at 2.13 to 2.29 Å and 2 Cl at 2.63 Å, where Pb had 6 O at 2.50 to 2.86 Å and 2 Cl at 2.94 to 3.15 Å (of which 2 O are now 3.05 to 3.48 Å away), and lies 0.4 Å off the site.", "At a charge of +2 the defect can capture a hole from the valence-band top, which frees 2.39 eV. The atoms then move, by 4.5 amu^½ Å in mass-weighted distance, and give 0.95 eV to phonons, so the emission peaks at 1.44 eV. Of that relaxation, 0.43 eV is the correction for the cell's size, mostly for the ions' polarisation beyond it. The motion and its forces are only those within the cell. By the forces that set off that motion, the phonons' mean energy is 61 meV, and so the Huang–Rhys factor is 15. That makes the band 0.57 eV wide at half its height in the cold, and 0.62 eV at 300 K. The two states' parabolas cross 0.55 eV up, which is the classical barrier to capture without light. Any error in HSE06's gap passes into these energies. Stiff modes rule the phonons' mean energy, and far softer ones the atoms' motion, so that Huang–Rhys factor can't be trusted. This isn't the light of a transition within Nb's own d or f shells, which wasn't calculated. The hole is taken from its band's edge, though by this method it first traps itself in this crystal, by 0.62 eV, which would lower the zero-phonon line by as much. In our tests in GaN, this method's emission peaks were 0.15 to 0.9 eV too low.", "These numbers aren't settled, and are only for information. With the Fermi level at the valence-band top, the formation energy came out at 5.91 eV or less at a charge of 0. A bound isn't a run's energy, but that of the next charge with a weakly bound carrier added.", "Cl₂ and O₂ are taken as no richer than at 1000 K and 1 bar, and all else is at 0 K. With the Fermi level less than 0.92 eV above the valence-band top its energy is below zero, so it would form until it had pushed the Fermi level back."]}, "run_times": {"this_property": ["Our DFT code, r²SCAN single point (28 atoms, 24 k-points): 23 s on 4 vCPUs (AMD EPYC).", "Our DFT code, r²SCAN single point (28 atoms, 96 k-points): 22 s on 16 vCPUs (AMD EPYC).", "Our DFT code, HSE06 single point with band energies (28 atoms, 30 k-points, bands at 2 k-points): 3.6 min on 32 vCPUs (Intel Xeon).", "Our DFT code, r²SCAN single point with band energies (28 atoms, 50 k-points, bands at 4 k-points): 15 s on 16 vCPUs (AMD EPYC).", "Our DFT code, r²SCAN DFPT Γ-point phonons, permittivity and Born charges with their ground state (28 atoms, 36 k-points, further k-points of its own for the field's response): 2.9 min on 16 vCPUs (AMD EPYC).", "pydefect, finite-size charge corrections, 19 runs: 2 to 3 s each on 4 vCPUs (AMD EPYC), summing to 44 s.", "Our DFT code, r²SCAN single point, 4 runs (56 atoms, 1 k-point): from 22 s to 78 s (spin-polarised, charged cell) on 4 vCPUs (Intel Xeon), summing to 3.5 min.", "Its runs, timed or not, include those on the perfect crystal, and any on an element, but not those behind its hull of competing phases."]}}